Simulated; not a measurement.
{"formula": "Y2NiRuZn", "space_group": "Imm2", "property": "Bader charges", "method": {"name": "r²SCAN, with Bader's analysis of the density", "program": "our DFT code", "known_error": "In our tests on over 100 crystals, our DFT code's and VASP's mean charges of an element differed by 0.01 e in the median, and by about 0.3 e at most, in perchlorates, where our DFT code's match a calculation with all the electrons."}, "notes": ["A Bader charge is not an oxidation state: in a salt it's usually smaller, and in an alloy it also counts how the atoms share the space.", "Our own script averages the atoms' charges, and gives any maximum of the density on a bond between two like atoms of a non-metal or metalloid to those atoms.", "Electrons between the atoms, as in an electride, count as an atom's unless the density has a maximum there."], "structure": {"cell": {"a": 4.118, "b": 8.27, "c": 5.604}, "sites": [["Y", "4d", 0, 0.2938, 0], ["Ni", "2a", 0, 0, 0.2585], ["Ru", "2a", 0, 0, 0.7038], ["Zn", "2b", 0, 0.5, 0.494]], "relaxed_in": "r²SCAN", "starting_structure": "a calculated one from the Open Quantum Materials Database"}, "values": {"mean_charges_e": {"Y": 1.54, "Ni": -1.08, "Ru": -1.64, "Zn": -0.37}, "mean_basin_volumes_Å3": {"Y": 16.0, "Ni": 19.6, "Ru": 25.7, "Zn": 18.2}}, "ground_state": {"method": "r²SCAN", "program": "our DFT code", "energy_above_hull_meV_per_atom": 0, "magnetic_order": "none"}, "run_times": {"this_property": ["Our DFT code, r²SCAN single point with Bader charges (5 atoms, 864 k-points): 36 s on 4 vCPUs (AMD EPYC)."]}}